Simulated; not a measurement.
{"material": "amorphous SiO₂/largely crystalline HfO₂ with an oxide layer of 75% P and 25% Ba", "family": "dipole layers between amorphous silica and largely crystalline hafnia", "design": {"dopant": "P", "codopant": "Ba", "share": 25}, "added_cations_1e14_per_cm2": {"Ba": 1.81, "P": 5.44}, "method": "Learned potentials made this structure. NEP89 quenched the two films, and PET-MAD relaxed them, and then, with every mass set to 25 u, melted the middle of the stack at 5000 K, held it at 3200 K for 4.5 ps, cooled it to 1400 K in 9 ps and then to 100 K, and relaxed it. r²SCAN at 500 eV (PAW, Γ point, dipole correction) then relaxed it for up to 12 steps, towards 0.12 eV/Å. Atoms tagged 0 stayed where the potentials put them, and those tagged 2 moved as one body. The undoped stacks' and crystalline oxides' values were calculated beforehand in the DFT code, with the same PAW files. A threshold shift is the vacuum step of a blank, which is the same stack with a layer of HfO₂, less this stack's. In trials with P alone, no chain of bonds joined the silica to the hafnia in 3 of 16 cells. The shift of such a cell is that of two separate faces with the oxide between them, and not of a bonded gate stack.", "check_against_measurements": "This method missed its check: for six elements, differences between mean shifts were 0.32 V off, where 0.25 was allowed and predicting no change gives 0.44. That supports a large change's direction, and not its size. The other quantities are unchecked. No measured shift was compared for Ba. No measured shift was compared for P.", "limits": "There is no silicon channel, gate metal or fixed charge, and the layer was put at the interface by hand. The potentials have no explicit long-range electrostatics. PET-MAD's energies favour large dipoles more than r²SCAN's do, so it probably exaggerates differences between layers. The slab's free faces can set its gap. The melt's height is fixed by an assumed volume for each oxide, which the added thickness mostly repeats.", "note": "This is one small glass. Its step scatters from glass to glass by 0.6 to 1.2 V, depending on the layer, so only the mean of many is a prediction. A state's shares are as the DFT code divides it among the atoms, and another division would give other shares.", "zero_of_the_shifts": "The blank only adds HfO₂ to HfO₂, which should shift nothing, yet its vacuum step lies 0.26 ± 0.05 V from that of the stack with no layer, for an unknown cause. So the zero of these shifts is unsure by about that much, and those from the blank were mostly more negative than the measured ones.", "threshold_shift_of_all_cells_V": {"mean": -0.817, "standard_error": 0.097, "cells": 127, "mean_from_the_stack_with_no_layer": -0.553}, "r2SCAN": {"vacuum_step_hafnia_less_silica_eV": -1.018, "slab_gap_eV": 4.457, "highest_filled_state_shares": {"Si": 0.0, "O": 0.96, "Hf": 0.04, "P": 0.0, "Ba": 0.0}, "lowest_empty_state_shares": {"Si": 0.0, "O": 0.39, "Hf": 0.6, "P": 0.0, "Ba": 0.0}, "threshold_shift_V": -0.378, "largest_force_left_eV_per_angstrom": 0.092, "dopants": {"Ba": {"effective_coordination_number": 5.59, "oxygen_bond_angstrom": 2.8, "share_of_its_oxygens_on_Si": 0.18, "share_of_its_oxygens_on_Hf": 0.36}, "P": {"effective_coordination_number": 3.81, "oxygen_bond_angstrom": 1.533, "share_of_its_oxygens_on_Si": 0.14, "share_of_its_oxygens_on_Hf": 0.48}}, "Si_O_Si_bridges": 46, "oxygens_on_one_Si": 4, "O_O_bonds": 0}, "structure_from_the_learned_potentials": {"cell_angstrom": [10.5, 10.5, 30.0], "elements": "Si O O Si O O O O O O O O O O Si O O O O Si O Si O Si O O O Si O O Si O Si Si O O O O O Si O O Si Si Si Si Si O O O O O O Si Si O O O Si Si Si Si O O O O O O Si Si O O O O Hf O O Hf Hf O O Hf O O O O O Hf Hf O O Hf Hf O O Hf O O O O O Hf O O O Hf Hf Hf O O Hf O O O Hf O O O O O O O O Hf O Hf Hf Hf Hf O O O O O O O O Hf Hf Hf Hf O O O P O O Ba P O O O O O O O P P O O O O Ba P P O O O O", "tags": "1001111100110100100000001010110110011001000101000001100100111100111110012212212222211111122211212111212122211212122211221122112121112212122211111111111111111111111111111", "positions_angstrom": [[5.754, 5.604, 9.923], [6.033, 1.217, 6.256], [3.886, 8.082, 8.572], [3.368, 4.689, 11.872], [1.074, 1.544, 11.765], [0.486, 6.857, 11.869], [10.261, 0.627, 9.596], [7.015, 4.652, 10.342], [4.447, 2.524, 7.983], [1.002, 2.716, 5.219], [3.202, 3.04, 12.246], [7.305, 1.951, 11.021], [8.086, 0.843, 7.942], [1.621, 7.555, 9.741], [3.244, 1.565, 8.512], [6.092, 9.52, 7.788], [2.076, 5.068, 10.95], [9.304, 9.105, 7.991], [6.905, 5.936, 5.985], [1.547, 9.244, 5.823], [5.449, 5.414, 8.235], [9.769, 4.477, 8.452], [0.288, 3.91, 7.352], [2.596, 6.413, 5.946], [6.779, 9.7, 12.131], [10.462, 9.365, 5.544], [7.998, 9.975, 10.071], [6.982, 0.121, 6.958], [3.381, 5.287, 13.329], [4.556, 4.975, 10.796], [2.14, 1.703, 5.834], [8.799, 3.916, 12.197], [3.452, 9.469, 13.156], [4.805, 9.402, 8.759], [7.857, 9.764, 5.89], [9.044, 3.391, 9.474], [2.061, 8.637, 13.272], [8.753, 5.523, 7.762], [1.642, 5.239, 5.348], [2.675, 1.667, 11.596], [5.622, 3.816, 6.084], [9.032, 7.354, 5.927], [8.516, 5.862, 6.198], [7.704, 0.358, 11.408], [4.952, 2.414, 6.432], [0.017, 0.471, 11.21], [9.152, 8.893, 6.356], [4.192, 6.049, 5.927], [2.104, 0.169, 5.282], [2.278, 7.878, 5.241], [9.487, 4.816, 5.337], [2.924, 1.83, 10.03], [0.555, 9.469, 11.404], [5.515, 5.344, 6.599], [2.284, 7.912, 8.323], [5.15, 9.617, 10.286], [2.138, 6.531, 7.501], [2.01, 1.713, 7.47], [8.991, 10.405, 8.887], [0.643, 8.317, 12.52], [1.05, 6.206, 10.483], [8.016, 3.444, 10.772], [3.814, 0.082, 8.35], [1.738, 9.137, 7.427], [0.019, 5.469, 9.516], [9.164, 0.63, 12.068], [6.017, 7.163, 10.601], [3.324, 0.351, 12.3], [5.732, 8.619, 11.405], [0.465, 4.179, 5.762], [3.65, 2.209, 5.485], [4.571, 8.468, 12.548], [7.31, 10.094, 24.714], [2.062, 3.083, 24.732], [7.399, 8.458, 20.658], [2.062, 10.087, 24.72], [4.505, 6.58, 24.781], [2.223, 8.183, 20.623], [5.934, 3.083, 23.24], [9.749, 3.087, 24.778], [7.309, 3.09, 24.708], [0.689, 10.088, 23.248], [9.751, 6.59, 24.772], [8.69, 8.348, 19.045], [0.198, 9.993, 15.007], [8.664, 10.145, 20.91], [3.358, 0.048, 20.259], [4.756, 9.925, 19.074], [7.213, 4.684, 20.534], [2.062, 6.59, 24.73], [4.505, 3.078, 24.776], [0.691, 3.089, 23.257], [2.298, 4.856, 20.678], [8.549, 2.857, 20.326], [10.074, 4.838, 22.962], [7.654, 7.924, 17.325], [2.098, 8.335, 22.768], [0.948, 9.938, 21.069], [6.047, 10.014, 21.014], [3.531, 8.316, 18.92], [7.346, 8.337, 22.763], [1.615, 6.76, 17.739], [10.072, 8.339, 22.956], [1.11, 6.607, 21.22], [2.101, 4.84, 22.775], [8.604, 8.338, 24.345], [3.354, 1.33, 24.353], [7.373, 1.319, 20.641], [3.172, 3.098, 20.251], [7.348, 4.845, 22.759], [2.048, 1.542, 20.636], [4.505, 10.08, 24.778], [8.948, 5.192, 19.714], [9.751, 10.088, 24.771], [8.601, 1.338, 24.342], [7.345, 1.338, 22.756], [0.528, 1.457, 19.352], [6.558, 6.612, 21.094], [10.073, 1.341, 22.958], [4.818, 1.331, 22.956], [3.578, 6.373, 20.416], [6.012, 6.91, 16.981], [4.823, 4.834, 22.965], [3.354, 8.33, 24.354], [6.178, 2.968, 21.163], [4.875, 6.588, 18.68], [8.601, 4.838, 24.345], [10.137, 9.988, 19.453], [5.935, 10.084, 23.246], [0.753, 3.333, 21.104], [7.245, 1.953, 16.768], [0.92, 8.186, 19.09], [2.098, 1.343, 22.768], [4.821, 8.332, 22.963], [3.373, 5.99, 17.472], [7.311, 6.589, 24.724], [6.185, 1.005, 18.843], [0.692, 6.588, 23.253], [5.94, 6.584, 23.25], [3.357, 4.831, 24.358], [10.105, 3.655, 19.311], [9.774, 3.833, 17.133], [1.181, 5.068, 18.954], [0.483, 5.84, 16.289], [7.318, 0.811, 17.7], [7.545, 3.163, 14.224], [1.692, 8.434, 16.404], [1.987, 3.722, 14.722], [8.913, 3.511, 13.76], [4.296, 10.439, 17.117], [8.227, 10.211, 14.384], [10.171, 2.742, 13.965], [9.276, 4.891, 14.748], [8.486, 5.959, 16.879], [7.114, 9.915, 17.105], [3.897, 9.951, 14.689], [1.02, 9.78, 16.315], [9.606, 5.115, 16.301], [0.128, 10.141, 17.445], [9.828, 8.36, 13.496], [9.025, 8.284, 15.83], [2.08, 0.446, 16.117], [6.157, 4.147, 16.201], [3.672, 0.476, 15.848], [9.275, 9.252, 14.67], [5.971, 4.934, 18.987], [6.108, 8.328, 19.059], [8.538, 0.802, 18.655], [3.962, 1.898, 15.506]]}, "structure_after_r2SCAN": {"cell_angstrom": [10.5, 10.5, 30.0], "elements": "Si O O Si O O O O O O O O O O Si O O O O Si O Si O Si O O O Si O O Si O Si Si O O O O O Si O O Si Si Si Si Si O O O O O O Si Si O O O Si Si Si Si O O O O O O Si Si O O O O Hf O O Hf Hf O O Hf O O O O O Hf Hf O O Hf Hf O O Hf O O O O O Hf O O O Hf Hf Hf O O Hf O O O Hf O O O O O O O O Hf O Hf Hf Hf Hf O O O O O O O O Hf Hf Hf Hf O O O P O O Ba P O O O O O O O P P O O O O Ba P P O O O O", "tags": "1001111100110100100000001010110110011001000101000001100100111100111110012212212222211111122211212111212122211212122211221122112121112212122211111111111111111111111111111", "positions_angstrom": [[5.708, 5.578, 9.914], [6.033, 1.217, 6.256], [3.886, 8.082, 8.572], [3.434, 4.662, 11.955], [1.007, 1.618, 11.726], [0.265, 6.912, 11.763], [10.224, 0.713, 9.535], [6.951, 4.609, 10.32], [4.447, 2.524, 7.983], [1.002, 2.716, 5.219], [3.162, 3.024, 12.244], [7.225, 1.892, 10.927], [8.086, 0.843, 7.942], [1.645, 7.516, 9.749], [3.244, 1.565, 8.512], [6.092, 9.52, 7.788], [2.054, 5.189, 11.248], [9.304, 9.105, 7.991], [6.905, 5.936, 5.985], [1.547, 9.244, 5.823], [5.449, 5.414, 8.235], [9.769, 4.477, 8.452], [0.288, 3.91, 7.352], [2.596, 6.413, 5.946], [6.744, 9.627, 12.084], [10.462, 9.365, 5.544], [8.011, 9.932, 10.056], [6.982, 0.121, 6.958], [3.682, 5.139, 13.443], [4.485, 4.932, 10.743], [2.14, 1.703, 5.834], [8.808, 3.831, 12.034], [3.283, 9.431, 13.046], [4.805, 9.402, 8.759], [7.857, 9.764, 5.89], [8.975, 3.371, 9.38], [1.883, 8.602, 13.15], [8.753, 5.523, 7.762], [1.642, 5.239, 5.348], [2.611, 1.684, 11.564], [5.622, 3.816, 6.084], [9.032, 7.354, 5.927], [8.516, 5.862, 6.198], [7.654, 0.318, 11.377], [4.952, 2.414, 6.432], [-0.031, 0.545, 11.142], [9.152, 8.893, 6.356], [4.192, 6.049, 5.927], [2.104, 0.169, 5.282], [2.278, 7.878, 5.241], [9.487, 4.816, 5.337], [2.885, 1.868, 10.007], [0.512, 9.536, 11.259], [5.515, 5.344, 6.599], [2.284, 7.912, 8.323], [5.131, 9.614, 10.282], [2.138, 6.531, 7.501], [2.01, 1.713, 7.47], [8.985, 10.406, 8.877], [0.449, 8.382, 12.374], [1.036, 6.202, 10.523], [7.951, 3.379, 10.671], [3.814, 0.082, 8.35], [1.738, 9.137, 7.427], [0.102, 5.361, 9.537], [9.116, 0.667, 12.0], [5.953, 7.126, 10.608], [3.199, 0.306, 12.183], [5.66, 8.582, 11.394], [0.465, 4.179, 5.762], [3.65, 2.209, 5.485], [4.447, 8.449, 12.489], [6.992, 10.097, 24.354], [1.744, 3.086, 24.372], [7.068, 8.451, 20.295], [1.744, 10.09, 24.359], [4.187, 6.583, 24.42], [1.885, 8.22, 20.275], [5.616, 3.086, 22.88], [9.431, 3.09, 24.418], [6.991, 3.093, 24.348], [0.371, 10.091, 22.888], [9.433, 6.593, 24.411], [8.338, 8.37, 18.663], [-0.058, 10.052, 14.69], [8.313, 10.159, 20.545], [2.986, -0.056, 20.0], [4.422, 9.894, 18.812], [6.88, 4.688, 20.162], [1.744, 6.593, 24.37], [4.187, 3.081, 24.415], [0.373, 3.092, 22.897], [1.993, 4.862, 20.323], [8.226, 2.874, 19.962], [9.756, 4.84, 22.602], [7.292, 7.98, 16.952], [1.78, 8.338, 22.408], [0.579, 9.951, 20.732], [5.703, 9.991, 20.671], [3.164, 8.293, 18.503], [7.028, 8.34, 22.403], [1.371, 6.831, 17.447], [9.754, 8.342, 22.596], [0.798, 6.615, 20.861], [1.783, 4.843, 22.415], [8.286, 8.341, 23.985], [3.036, 1.333, 23.993], [7.046, 1.342, 20.278], [2.842, 3.08, 19.882], [7.03, 4.848, 22.399], [1.72, 1.537, 20.281], [4.187, 10.083, 24.418], [8.623, 5.224, 19.352], [9.433, 10.091, 24.411], [8.283, 1.341, 23.982], [7.027, 1.341, 22.396], [0.209, 1.452, 18.997], [6.239, 6.609, 20.741], [9.755, 1.344, 22.598], [4.5, 1.334, 22.596], [3.244, 6.378, 20.007], [5.673, 6.942, 16.574], [4.505, 4.837, 22.605], [3.036, 8.333, 23.994], [5.851, 2.976, 20.797], [4.556, 6.57, 18.256], [8.283, 4.84, 23.985], [9.789, 10.015, 19.104], [5.617, 10.087, 22.885], [0.432, 3.337, 20.745], [6.761, 2.02, 16.467], [0.574, 8.234, 18.764], [1.78, 1.346, 22.408], [4.503, 8.334, 22.602], [3.063, 5.945, 17.049], [6.993, 6.592, 24.364], [5.828, 0.977, 18.548], [0.374, 6.591, 22.893], [5.622, 6.587, 22.89], [3.039, 4.834, 23.998], [9.785, 3.707, 18.971], [9.515, 3.914, 16.811], [0.887, 5.095, 18.603], [0.163, 5.985, 16.021], [6.918, 0.854, 17.351], [7.385, 3.181, 13.96], [1.42, 8.507, 16.1], [1.73, 3.827, 14.673], [8.79, 3.484, 13.6], [3.924, 10.584, 16.946], [7.975, 10.394, 14.186], [9.996, 2.684, 13.94], [9.134, 4.921, 14.431], [8.137, 5.996, 16.476], [6.713, 9.956, 16.746], [3.678, 9.951, 14.571], [0.73, 9.839, 16.012], [9.324, 5.2, 15.996], [-0.21, 10.176, 17.105], [9.522, 8.504, 13.185], [8.702, 8.366, 15.501], [1.772, 0.523, 15.829], [5.705, 4.246, 15.595], [3.37, 0.55, 15.632], [8.987, 9.375, 14.388], [5.663, 4.955, 18.606], [5.764, 8.304, 18.707], [8.175, 0.84, 18.261], [3.653, 1.953, 15.221]]}, "run_times": ["melt and quench of 2 cells with the learned potential PET-MAD, 64 runs (169 atoms): 2,009 to 7,471 s each on 4 vCPUs (AMD EPYC, Intel Xeon).", "r²SCAN relaxation, 128 runs (169 atoms): 152 to 1,384 s each on 16 vCPUs (AMD EPYC, Intel Xeon).", "HSE06 single point, 4 runs (169 atoms): 619 to 763 s each on 16 vCPUs (AMD EPYC)."]}